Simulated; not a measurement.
{"step": "Pt(CH2CHCH2)2* + H* → Pt(CH2CHCH2)* + CH3CHCH2*", "face": "PtSi(011)", "about": "Part of a network of reactions for the thermal atomic layer deposition of PtSi on itself. The slab was cut from the crystal at rev-vdW-DF2's lattice (a = 5.657, b = 3.626, c = 5.967 Å), and is 8.2 Å thick, with its lowest 50% of atoms held and Si outermost. In rev-vdW-DF2 it had the lowest surface energy of 37 endings of 9 low-index faces that aren't polar, each in its smallest cell, at chemical potentials midway between those of the film's equilibria with its two neighbouring solids. In rev-vdW-DF2's tests of this slab with Cl, CO and an adatom, a finer k-mesh than the energies' moved an energy of adsorption by up to 0.02 eV (1.4%), and more held layers by 0.11 eV (9.7%), where the percentages are of those energies' mean size.", "method": "Plane-wave PAW DFT in our DFT code. rev-vdW-DF2 made the structures and vibrations, from starts that learned potentials proposed, and r²SCAN+rVV10, optB88-vdW and RPBE are single points on those structures. optB88-vdW is close kin to rev-vdW-DF2, so their agreement shows little, and RPBE has no dispersion, so it binds large fragments too weakly. A star marks what is adsorbed. Each fragment is alone in its cell on a clean face, where a film that grows is crowded and rough. Energies are electronic, with no zero-point energy unless they say so. The slab is Pt48Si48, with its lowest 48 atoms held, in a cell of 1.58 nm² by 25 Å, with a dipole correction. Its k-mesh is 2×2 shifted for structures and 2×2 shifted for energies, which are extrapolated from a Gaussian smearing of 0.2 eV. Each energy had a search for lower electronic states. rev-vdW-DF2's also tested for a magnet, and the other methods have spin only where it found one. Wavenumbers are with the slab held still, so by the reduced mass the stretch of a bond to one of its atoms is too low, by up to about half where that atom is much the lighter. Reactants and products are each at their lowest found, and apart, from runs that aren't among those timed here. For a metal complex that any cycle doses, a whole silane, H2, O2, O3 and N2O, that is only among the forms in which it lands from the gas. Atoms count as bonded within 1.22 times the sum of their covalent radii plus 0.1 Å, and hollows of different stacking aren't told apart.", "search": "The learned potential PET-MAD began 32 scans, and refined the lowest. Another learned potential climbed from 32 copies of the lowest tops. DFT tried 2 of the lowest paths, and a lower one may exist. Moves between sites and conformers are taken to be faster than the step. One calculator jumped between all these structures, which is the likely cause of any warning on its trajectory's energy.", "known_errors": ["Against 15 barriers of small molecules on Ru, Rh, Ir and NiAl, derived from measurements (three are those of functionals that match molecular beams, one of them RPBE), the mean absolute error was 0.41 eV (46% of the mean size) in rev-vdW-DF2, 0.50 (55%) in r²SCAN+rVV10, 0.35 (39%) in optB88-vdW and 0.16 (18%) in RPBE. On average rev-vdW-DF2 put the 7 from the gas 0.56 eV (77%) too low, the 5 splittings on the surface 0.29 eV (31%) too low and the 3 recombinations 0.28 eV (22%) too high. In rev-vdW-DF2, 29 differences between them of over 0.2 eV (0.87 on average) were 58% off, and 86% had the right sign. So rev-vdW-DF2 missed our pass mark (0.2 eV and 25%, with differences under 50% off and 85% right in sign). RPBE met it. Trends between faces are barely tested. No measured case had a halogen, a precursor or a large ligand, or was on Mo or a silicide.", "In all 26 whole reactions that were checked against tabulated enthalpies (of metal halides, carbonyls and RuO₄), all four methods put the way from the gaseous precursor to the film too far uphill, by a mean 1.6 to 1.9 eV a molecule (47% to 57% of the mean size). Their spread doesn't show this error, and how it's shared among the steps is unknown.", "A random 162 steps were searched again on PET-MAD alone, about three times as hard and from another seed. In rev-vdW-DF2 its top was over 0.1 eV lower (about 14% of a typical barrier) in 24, and that much higher in 11. Only 10 of the lower ones were converged saddles that lead to the products, and those were at most 0.5 eV lower.", "As a test of the program alone, VASP made r²SCAN+rVV10 single points on the same structures for 1099 steps of smaller fragments without spin. Its barriers differed from our DFT code's by a mean 0.004 eV (0.6% of their mean size), and by at most 0.03."], "outcome": "The top is a saddle that was converged on DFT's forces, with a negative curvature along its mode. DFT relaxations from its two sides gave the structures before and after it. Those could stop at 0.05 eV/Å, so either may be a shelf and no true minimum. It's the highest point of a path of several stages, not all of which DFT followed.", "top_above_the_reactants_eV": {"r²SCAN+rVV10": 2.05, "optB88-vdW": 1.9, "RPBE": 1.94}, "reaction_energy_eV": {"rev-vdW-DF2": -0.08, "r²SCAN+rVV10": -0.05, "optB88-vdW": -0.01, "RPBE": -0.14, "range": "0.13 eV, of values near zero (0.07 eV without RPBE)", "signs": "too near zero to tell"}, "rates": {"about": "By transition-state theory, at kT/h over the highest in free energy of the top and the two sides, with no tunnelling, diffusion or count of equivalent paths. Where two fragments meet, a constant is per site, and is to be multiplied by both coverages. The adsorbate's atoms vibrate harmonically on a rigid slab, with imaginary modes and those under 50 cm⁻¹ raised to that, which understates the entropy of what is loosely bound.", "°C": [200, 300, 400], "forward": {"rev-vdW-DF2_zero_point_change_to_the_top_eV": -0.11, "rev-vdW-DF2_prefactor_over_the_top_at_300_°C_per_s": "3.9e+12", "log10_rate_constant_per_s": {"rev-vdW-DF2": [-6.2, -2.9, -0.6], "r²SCAN+rVV10": [-8.1, -4.5, -1.9], "optB88-vdW": [-6.5, -3.1, -0.8], "RPBE": [-6.9, -3.5, -1.0], "range": [1.9, 1.6, 1.3], "range_without_RPBE": [1.9, 1.6, 1.3]}}, "backward": {"rev-vdW-DF2_zero_point_change_to_the_top_eV": -0.19, "rev-vdW-DF2_prefactor_over_the_top_at_300_°C_per_s": "1.9e+12", "log10_rate_constant_per_s": {"rev-vdW-DF2": [-6.6, -3.3, -0.9], "r²SCAN+rVV10": [-8.3, -4.6, -2.1], "optB88-vdW": [-6.2, -2.9, -0.6], "RPBE": [-8.0, -4.4, -1.9], "range": [2.1, 1.7, 1.5], "range_without_RPBE": [2.1, 1.7, 1.5]}}}, "in_rev-vdW-DF2": {"apart": {"Pt(CH2CHCH2)2*": "Pt to 2 Pt and 1 Si; C to 1 Si (×2)", "H*": "H to 1 Si", "Pt(CH2CHCH2)*": "Pt to 4 Pt and 2 Si; C to 1 Si", "CH3CHCH2*": "C to 1 Si (×2)"}, "along_the_path": {"before": {"eV_against_the_top_on_the_structures_mesh": -1.71, "parting_Pt1–C13_Å": 2.46, "forming_C15–H18_Å": 3.08, "bonded": "Pt to 2 Pt and 1 Si; C to 1 Si (×2); H to 1 Si"}, "top": {"eV_against_the_top_on_the_structures_mesh": 0.0, "parting_Pt1–C13_Å": 2.31, "forming_C15–H18_Å": 1.5, "bonded": "Pt to 2 Pt and 1 Si; C to 1 Si (×2); H to 1 Si"}, "after": {"eV_against_the_top_on_the_structures_mesh": -1.12, "parting_Pt1–C13_Å": 2.2, "forming_C15–H18_Å": 1.1, "bonded": "Pt to 2 Pt and 1 Si; C to 1 Si (×2)"}}, "at_the_top": {"bonds_to_the_slab_Å": {"Pt1–Si(s)": [2.3], "Pt1–Pt(s)": [2.88, 2.89], "C7–Si(s)": [1.92], "C10–Si(s)": [1.93], "H18–Si(s)": [1.76]}, "own_bonds_Å": {"Pt1–C2": 2.14, "Pt1–C5": 2.24, "C2–C5": 1.41, "C5–C7": 1.5, "Pt1–C13": 2.31, "C10–C13": 1.54, "C13–C15": 1.43}, "bader_charge_e": -1.7, "bader_charges_e": {"Pt1": -0.31, "C2": -0.1, "C5": -0.04, "C7": -0.62, "C10": -0.62, "C13": -0.08, "C15": -0.07}, "work_function_eV": {"clean": 5.07, "with_it": 4.32}, "d_band_centre_of_the_bonded_atoms_when_clean_eV": -3.4, "largest_move_of_a_slab_atom_Å": 0.19, "wavenumbers_cm-1": "1314i 52 69 100 118 130 158 161 210 238 249 318 326 371 398 425 491 574 588 673 704 751 783 875 884 891 922 946 1006 1018 1098 1101 1124 1162 1167 1206 1217 1286 1321 1355 1366 1386 1420 1461 2857 2909 2946 2975 2976 2987 3000 3036 3068 3090", "structure_Å": "Pt1 0.00 0.00 1.40; C2 -0.36 -0.95 3.28; H3 -1.40 -0.75 3.59; H4 0.40 -0.66 4.00; C5 -0.11 -2.01 2.38; H6 0.90 -2.44 2.38; C7 -1.17 -2.90 1.80; H8 -1.15 -3.89 2.31; H9 -2.17 -2.48 1.92; C10 -2.33 2.17 1.79; H11 -2.92 1.40 2.30; H12 -2.68 3.14 2.20; C13 -0.86 1.98 2.20; H14 -0.83 1.55 3.21; C15 0.16 2.99 2.06; H16 0.75 3.18 2.96; H17 -0.06 3.88 1.46; H18 1.43 2.76 1.31; Pt(s) -0.73 -1.07 -1.19; Pt(s) 0.74 1.36 -1.03; Si(s) 1.62 -0.78 -0.04; Si(s) -0.90 -3.27 -0.06; Si(s) -3.05 2.25 -0.01; Si(s) 2.62 2.66 0.02"}}, "run_times": ["a search for a fragment's poses with the learned potential PET-MAD (113 atoms): 1,345 s on 16 vCPUs (AMD EPYC).", "a search for a step's saddles with the learned potential PET-MAD (114 atoms): 2,213 s on 16 vCPUs (AMD EPYC).", "rev-vdW-DF2 search for a saddle and its ends in our DFT code, with the learned potential PET-MAD choosing the steps (114 atoms): 2,490 s on 16 vCPUs (Intel Xeon).", "rev-vdW-DF2 relaxation of a slab in our DFT code (96 atoms): 43 s on 16 vCPUs (AMD EPYC).", "rev-vdW-DF2 single point on a slab in our DFT code, with a search for lower electronic states, 3 runs (96 to 114 atoms): 25 to 310 s each on 16 vCPUs (AMD EPYC).", "r²SCAN+rVV10 single point on a slab in our DFT code, with a search for lower electronic states, 2 runs (96 to 114 atoms): 137 to 343 s each on 16 vCPUs (AMD EPYC, Intel Xeon).", "optB88-vdW single point on a slab in our DFT code, with a search for lower electronic states, 2 runs (96 to 114 atoms): 42 to 86 s each on 16 vCPUs (AMD EPYC, Intel Xeon).", "RPBE single point on a slab in our DFT code, with a search for lower electronic states, 2 runs (96 to 114 atoms): 25 to 38 s each on 16 vCPUs (AMD EPYC).", "searches for saddles and their ends with a learned potential, and not DFT (114 atoms): 10 s on one shared H100.", "rev-vdW-DF2 force constants of an adsorbate by finite differences in our DFT code, 3 runs (114 atoms): 863 to 1,157 s each on 16 vCPUs (AMD EPYC, Intel Xeon)."]}